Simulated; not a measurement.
{"title": "HF replacing OH on (*O)₂SiF(OH), with a second HF as the proton's relay, on amorphous SiO₂ with 4.1 OH per nm², at site 2", "sort": "exchange of an end group", "process": "chemical etching, by neutral molecules or atoms in a vacuum, with no ions, light or solvent", "equation": "(*O)₂SiF(OH) + HF(g) + HF(g) → (*O)₂SiF₂ + HF(g) + H₂O(g)", "notation": "A star marks an atom that is bound to the rest of the solid, a dot a dangling bond, and (g) one molecule or atom in the gas.", "surface": "amorphous SiO₂ with 4.1 OH per nm². On the reacting Si atom, F took the place of OH. The values are those of this slab's site 2 alone, and a glass's other sites can differ widely, even with the same formula.", "molecules": ["HF, hydrogen fluoride"], "series": [{"series": "A molecule breaks one of a surface atom's bonds (the etchant: HF; the surface: amorphous SiO₂ with 4.1 OH per nm²; the site: 2; the bond: to OH; the atom's end groups: F(OH); the atom's bonds to the solid: 2)", "what_changes": "the proton's relay", "here": "HF"}, {"series": "A molecule breaks one of a surface atom's bonds (the etchant: HF; the proton's relay: HF; the surface: amorphous SiO₂ with 4.1 OH per nm²; the site: 2; the atom's bonds to the solid: 2; the kind of bond: an end group's)", "what_changes": "the atom's end groups", "here": "F(OH), bond to OH"}, {"series": "A molecule breaks one of a surface atom's bonds (the etchant: HF; the proton's relay: HF; the atom's end groups: F(OH); the atom's bonds to the solid: 2; the kind of bond: an end group's)", "what_changes": "the surface and its site", "here": "amorphous SiO₂ with 4.1 OH per nm²; site 2; (*O)₂SiF(OH); bond to OH"}], "method": {"slab": "The slab was cut from a glass that the learned potential PET-MAD-S 1.6 quenched from the melt, and that r²SCAN+rVV10 relaxed to zero stress. Its lower part is held, and the cut bonds there are capped with H or OH. That potential chose which silanols to condense, and annealed the top, and r²SCAN+rVV10 then chose among several forms. For this record DFT relaxed all but the 34 held atoms of the slab's 100 (Si₂₉H₁₁O₅₉F), in a periodic cell of 12.05 by 12.04 Å at 91° (1.45 nm²) that is 25 Å high.", "dft": "Plane-wave PAW DFT, with a cutoff of 570 eV (around which the plane waves fade out), the Γ point alone, Gaussian smearing of 0.01 eV and a dipole correction. Each gas is one molecule in a box, at the same cutoff. Structures were converged on r²SCAN+rVV10's own forces, to 0.03 eV/Å unless a doubt says otherwise, by our optimiser, in which a learned potential only chooses the next point. Each energy is then a single point with a search for lower electronic states, magnetic ones included. The values in HSE06-D3(BJ), rev-vdW-DF2, RPBE and ωB97M-V are such single points on r²SCAN+rVV10's structures, and not those methods' own minima or saddles. RPBE has no dispersion term, so can put a state that dispersion binds, as it does a large adsorbed molecule, far too high.", "search": "Paths were searched with the potential PET-MAD (PET-MAD-S 1.6, learned from r²SCAN without spin), with D3(BJ) added. From 1 choice of reacting atoms it relaxed 179 poses with the bonds half made, tried to climb from 28 of them to saddles, and drove the bonds from 16 other starts, and found 32 paths, repeats included. 9 of the lowest paths were then tried in DFT. The record gives one that runs downhill from the gas if there is one, and otherwise the lowest, preferring those without side reactions. Each saddle has a negative curvature in DFT, and was followed down on both sides. A lower path, or another reaction altogether, may exist. Any barrier between the gas and the path's start wasn't searched for in DFT. Beside those counts, a second search from 40 new starts, with another learned potential, offered DFT two further paths. The lowest product was also sought by a second search, from new starts. Adsorbed forms were then sought again, by 236 relaxations on PET-MAD, this time also keeping those in which a proton passes to a base. DFT relaxed none of the new forms. DFT also relaxed an adsorbed form that an earlier search had met on this surface, for this step or another. That gave the adsorbed complex.", "clusters": "A value “on a cluster” is the slab's in ωB97M-V, plus the named method's less ωB97M-V's on H5F3O3Si, which is cut from each structure around the reacting atoms, with H on its 2 cut bonds. A gas is its own cluster. Those runs are the DFT code's, all-electron and scalar-relativistic, with the functionals in x2c-TZVPPall with added diffuse functions, and with no counterpoise correction. CCSD(T) is on restricted Hartree–Fock orbitals, with a frozen core and frozen natural orbitals, in x2c-TZVPPall, and MP2 adds the step to x2c-QZVPPall with diffuse functions, without extrapolating. Whatever the cluster leaves out, such as most of a molecule's binding by dispersion, stays the hybrid's. As a test of the cut, the change from r²SCAN+rVV10 to ωB97M-V in the barrier differs by 0.07 eV between cluster and slab, or 9% of that value.", "zero_point_terms": "They are harmonic, from the vibrations of 10 atoms at and around the reacting bonds, with all the others held.", "warnings": "The optimiser's points go through the program's interface for dynamics, which can warn of a trajectory's energy whenever the search jumps to an unrelated structure. A real change of electronic state at a given structure shows against its single point, and is then listed as a doubt."}, "known_errors": ["Where 17 saddles from the same search were set against experiments, mostly for small molecules on silicon and metals, r²SCAN+rVV10's energy from the gas was off by 0.38 eV on average (70% of their mean size), and too low in 16. Against seven measured activation energies of eliminations from silanes, halodisilanes and germanes in the gas, r²SCAN+rVV10 with zero-point terms was off by 0.18 eV on average (8%), and missed our mark on the changes between like reactions (0.28 eV off, or about 100% of their mean size). On those molecules ωB97M-V (7%) and CCSD(T) (5%) met our marks. The highest step of one atom's removal didn't predict the measured activation energies of eight whole etches of Si and SiO₂, and missed our mark. Three of those, all by halogens or their atoms, had a stage for which no path to a stable product was found, and the other five were off by 0.8 eV on average (about 80%).", "In a random 44 steps with a whole barrier, a harder search from another seed moved that by a mean 0.04 eV (3%), and lowered no highest saddle by over 0.05 eV, but in two it found only a barrier 0.3 or 0.5 eV (5 or 48%) higher. Of eight with a partial or stray path, it lowered one by 1.05 eV (75% of those barriers' mean). Of 11 with no barrier, it gave a saddle in one. ", "Energies are electronic ones, extrapolated to no smearing, with no zero-point, thermal or entropy terms and no spin–orbit coupling. They hold for this slab and coverage, and the slab's size wasn't varied for this case.", "A lower adsorbed form may still lie nearby. "], "doubts": ["This is one patch of 1.5 nm² of one glass, whose sites differ from each other and from other patches'. It has strained small rings, and hollows about 5 Å deep."], "reacting_bonds": {"mechanism_searched": "The reacting Si atom gains F, and the O atom from which it parts gains H. The proton goes by way of a second HF, which takes it and gives up one of its own.", "site_and_mechanism": "by a relay", "bonds_to_form": ["Si72–F101", "F103–H102", "O94–H104"], "bonds_to_break": ["F101–H102", "F103–H104", "Si72–O94"]}, "outcome": "Two saddles were found on the path. The step's largest rise is from the path's end to the products apart.", "values": [{"quantity": "barrier", "definition": "The energy of saddle 1 less that of the adsorbed complex. It's the path's largest rise from a minimum to a later saddle. The path itself starts 0.21 eV above the latter, and no barrier between those two was calculated.", "eV": {"r²SCAN+rVV10": 0.73, "CCSD(T) on a cluster": 0.99, "HSE06-D3(BJ)": 0.83, "rev-vdW-DF2": 0.69, "RPBE": 0.8, "ωB97M-V": 0.86}, "agreement": "The slab's 4 methods with dispersion span 0.17 eV, or 23% of r²SCAN+rVV10's value.", "zero_point_term_to_add_eV": {"r²SCAN+rVV10": -0.08}}, {"quantity": "saddle's energy from the gas", "definition": "The energy of saddle 1 less that of the reactants apart. It's negative where the saddle lies below the gas's level.", "eV": {"r²SCAN+rVV10": -0.53, "CCSD(T) on a cluster": -0.08, "HSE06-D3(BJ)": -0.23, "rev-vdW-DF2": -0.39, "RPBE": 0.43, "ωB97M-V": -0.25}, "agreement": "The slab's 4 methods with dispersion agree on the sign, and span 0.30 eV, or 57% of r²SCAN+rVV10's value. RPBE, without dispersion, has the opposite sign to r²SCAN+rVV10.", "zero_point_term_to_add_eV": {"r²SCAN+rVV10": 0.08}}, {"quantity": "reverse barrier", "definition": "The energy of saddle 1 less that of the path's end. It's the largest such rise on the way back from the path's end. Each method takes its own largest such value, among the sound states that it calculated, so in rev-vdW-DF2 and ωB97M-V it's from intermediate 2 to saddle 1.", "eV": {"r²SCAN+rVV10": 0.8, "CCSD(T) on a cluster": 1.07, "HSE06-D3(BJ)": 0.81, "rev-vdW-DF2": 0.68, "RPBE": 0.74, "ωB97M-V": 0.94}, "agreement": "The slab's 4 methods with dispersion span 0.26 eV, or 32% of r²SCAN+rVV10's value.", "zero_point_term_to_add_eV": {"r²SCAN+rVV10": -0.13}}, {"quantity": "largest rise", "definition": "Each method's own largest rise from one state to a later one, between the reactants and the products, among the states that it calculated. In r²SCAN+rVV10 it's from the path's end to the products apart.", "eV": {"r²SCAN+rVV10": 1.06, "CCSD(T) on a cluster": 0.99, "HSE06-D3(BJ)": 0.92, "rev-vdW-DF2": 0.9, "RPBE": 0.8, "ωB97M-V": 0.95}, "agreement": "The slab's 4 methods with dispersion span 0.16 eV, or 15% of r²SCAN+rVV10's value.", "zero_point_term_to_add_eV": {"r²SCAN+rVV10": -0.2}}, {"quantity": "adsorption energy", "definition": "The energy of the adsorbed complex less that of the reactants apart. It's negative where the gas binds, before it reacts. Only places near the reacting sites were searched.", "eV": {"r²SCAN+rVV10": -1.26, "CCSD(T) on a cluster": -1.08, "HSE06-D3(BJ)": -1.06, "rev-vdW-DF2": -1.08, "RPBE": -0.37, "ωB97M-V": -1.11}, "agreement": "The slab's 4 methods with dispersion agree on the sign, and span 0.20 eV, or 16% of r²SCAN+rVV10's value. RPBE, without dispersion, has the same sign as r²SCAN+rVV10.", "zero_point_term_to_add_eV": {"r²SCAN+rVV10": 0.15}}, {"quantity": "reaction energy", "definition": "The energy of the products apart less that of the reactants apart. It's negative where the step releases energy. The surface after was relaxed from this path's end, and may not be in its lowest form.", "eV": {"r²SCAN+rVV10": -0.26, "CCSD(T) on a cluster": -0.26, "HSE06-D3(BJ)": -0.14, "rev-vdW-DF2": -0.17, "RPBE": -0.16, "ωB97M-V": -0.24}, "agreement": "The slab's 4 methods with dispersion agree on the sign, and span 0.12 eV, or 46% of r²SCAN+rVV10's value. RPBE, without dispersion, has the same sign as r²SCAN+rVV10.", "zero_point_term_to_add_eV": {"r²SCAN+rVV10": 0.01}}, {"quantity": "reaction energy before anything leaves", "definition": "The energy of the path's end less that of the reactants apart.", "eV": {"r²SCAN+rVV10": -1.33, "CCSD(T) on a cluster": -1.15, "HSE06-D3(BJ)": -1.04, "rev-vdW-DF2": -1.06, "RPBE": -0.31, "ωB97M-V": -1.18}, "agreement": "The slab's 4 methods with dispersion agree on the sign, and span 0.29 eV, or 22% of r²SCAN+rVV10's value. RPBE, without dispersion, has the same sign as r²SCAN+rVV10.", "zero_point_term_to_add_eV": {"r²SCAN+rVV10": 0.21}}, {"quantity": "desorption energy of what leaves", "definition": "The energy of the products apart less that of the path's end. It includes the surface's relaxation afterwards, and no barrier to it was searched for.", "eV": {"r²SCAN+rVV10": 1.06, "CCSD(T) on a cluster": 0.89, "HSE06-D3(BJ)": 0.9, "rev-vdW-DF2": 0.88, "RPBE": 0.15, "ωB97M-V": 0.94}, "agreement": "The slab's 4 methods with dispersion agree on the sign, and span 0.18 eV, or 17% of r²SCAN+rVV10's value. RPBE, without dispersion, has the same sign as r²SCAN+rVV10.", "zero_point_term_to_add_eV": {"r²SCAN+rVV10": -0.2}}], "rate_constants": {"about": "log₁₀ of rates in s⁻¹ over one saddle at one site, by harmonic transition-state theory. Each takes its method's energies, and r²SCAN+rVV10's quantum vibrations of the atoms that the zero-point terms cover, with those under 50 cm⁻¹ raised to that. The spread is that of the methods with dispersion. It isn't the whole error, since tunnelling, other paths, anharmonic motion and the other atoms' entropy are left out. None is given where a barrier is too low for the theory, or from a molecule that the method binds by under 3kT. They haven't been checked against measurements, and aren't rates of growth or etching.", "tables": [{"of": "From the adsorbed complex over saddle 1. The molecule can desorb instead, so this doesn't rank gases by how readily they react. The products lie above this saddle, so the whole step can be far slower.", "rates": [{"celsius": 25, "log10_per_second": {"r²SCAN+rVV10": 0.6, "CCSD(T) on a cluster": -3.7, "HSE06-D3(BJ)": -1.0, "rev-vdW-DF2": 1.3, "RPBE": -0.5, "ωB97M-V": -1.5}, "spread_in_decades": 5.0}, {"celsius": 250, "log10_per_second": {"r²SCAN+rVV10": 5.2, "CCSD(T) on a cluster": 2.7, "HSE06-D3(BJ)": 4.3, "rev-vdW-DF2": 5.6, "RPBE": 4.6, "ωB97M-V": 4.0}, "spread_in_decades": 2.9}, {"celsius": 600, "log10_per_second": {"r²SCAN+rVV10": 7.5, "CCSD(T) on a cluster": 6.1, "HSE06-D3(BJ)": 7.0, "rev-vdW-DF2": 7.8, "RPBE": null, "ωB97M-V": 6.8}, "spread_in_decades": 1.7}]}, {"of": "Backwards from the path's end over saddle 1. The molecule can desorb instead, so this doesn't rank gases by how readily they react.", "rates": [{"celsius": 25, "log10_per_second": {"r²SCAN+rVV10": 0.5, "CCSD(T) on a cluster": -4.1, "HSE06-D3(BJ)": 0.3, "rev-vdW-DF2": 2.6, "RPBE": null, "ωB97M-V": -1.8}, "spread_in_decades": 6.7}, {"celsius": 250, "log10_per_second": {"r²SCAN+rVV10": 5.1, "CCSD(T) on a cluster": 2.5, "HSE06-D3(BJ)": 5.0, "rev-vdW-DF2": 6.3, "RPBE": null, "ωB97M-V": 3.8}, "spread_in_decades": 3.8}, {"celsius": 600, "log10_per_second": {"r²SCAN+rVV10": 7.5, "CCSD(T) on a cluster": 5.9, "HSE06-D3(BJ)": 7.4, "rev-vdW-DF2": 8.2, "RPBE": null, "ωB97M-V": 6.7}, "spread_in_decades": 2.3}]}]}, "notes": ["The path was built on another form of the surface, to which the potential relaxed it. In DFT that lies 0.04 eV below the prepared one, whose place it takes as the reference.", "Where two minima follow each other on the path, the saddle between them wasn't located. They can differ in conformation or in bonding.", "A separate search over sites and conformers found no product of this equation alone that lies more than 0.05 eV below this path's."], "states": {"about": "All of these are r²SCAN+rVV10's, unless a key names another method. An atom's number is its place in the cell, and a bonded neighbour is any atom within about 1.3 times the sum of the covalent radii, which at a saddle can be a mere contact. Energies count from the surface before the step, with any arriving gas far away. An imaginary wavenumber is from DFT's curvature along a direction that the optimiser's model gave, so its size is a lower limit. Stiff vibrations are the harmonic ones above 1300 cm⁻¹, of the atoms around the reacting bonds alone. A slab's gap and edges are those of the whole thin slab at its k-points, surface states and underside included, so they aren't the material's own. Where a molecule has no bound empty level, its LUMO is a state of its box. The dipole is the whole cell's, and is positive where its positive end is on top.", "in_order": [{"state": "the surface before the step", "is": "a minimum", "lengths_Å": {"Si72–O94": 1.59}, "stiff_vibrations_per_cm": [3566], "bonded_neighbours_Å": {"Si72": "F100 1.59, O94 1.59, O70 1.61, O60 1.63", "O94": "H95 0.97, Si72 1.59"}, "bader_charges_e": {"Si72": 3.36, "O94": -1.49}, "gap_eV": {"r²SCAN+rVV10": 6.39, "HSE06-D3(BJ)": 7.5}, "band_edges_from_the_vacuum_eV": {"r²SCAN+rVV10": {"highest_filled": -8.2, "lowest_empty": -1.81}, "HSE06-D3(BJ)": {"highest_filled": -9.12, "lowest_empty": -1.62}}, "dipole_e_Å": -0.41}, {"state": "the first arriving gas", "is": "a molecule of HF", "lengths_Å": {"F101–H102": 0.92}, "stiff_vibrations_per_cm": [4095], "bonded_neighbours_Å": {"F101": "H102 0.92", "H102": "F101 0.92"}, "bader_charges_e": {"F101": -0.72, "H102": 0.72}, "homo_lumo_gap_eV": {"r²SCAN+rVV10": 9.73, "HSE06-D3(BJ)": 10.74}}, {"state": "the second arriving gas", "is": "a molecule of HF", "lengths_Å": {"F103–H104": 0.92}, "stiff_vibrations_per_cm": [4095], "bonded_neighbours_Å": {"F103": "H104 0.92", "H104": "F103 0.92"}, "bader_charges_e": {"F103": -0.72, "H104": 0.72}, "homo_lumo_gap_eV": {"r²SCAN+rVV10": 9.73, "HSE06-D3(BJ)": 10.74}}, {"state": "the adsorbed complex", "is": "a minimum off the path, the lowest that was found with the gas whole, which may lie at another site", "energy_eV": -1.26, "lengths_Å": {"F103–H102": 2.81, "F101–H102": 0.97, "F103–H104": 0.95, "H102–O90": 1.54, "H104–O70": 1.66}, "stiff_vibrations_per_cm": [3074, 3511, 3563], "bonded_neighbours_Å": {"O70": "Si72 1.64, Si79 1.65", "O90": "H91 0.97, Si69 1.63", "F101": "H102 0.97", "H102": "F101 0.97", "F103": "H104 0.95", "H104": "F103 0.95"}, "bader_charges_e": {"O70": -1.67, "O90": -1.46, "F101": -0.79, "H102": 0.74, "F103": -0.77, "H104": 0.74, "sum over the atoms from the gas": -0.07}, "gap_eV": {"r²SCAN+rVV10": 6.34, "HSE06-D3(BJ)": 7.47}, "dipole_e_Å": -0.62}, {"state": "the path's start", "is": "a minimum", "energy_eV": -1.06, "lengths_Å": {"Si72–F101": 3.97, "F103–H102": 1.58, "O94–H104": 1.51, "F101–H102": 0.95, "F103–H104": 0.98, "Si72–O94": 1.63}}, {"state": "saddle 1", "is": "a saddle", "energy_eV": -0.53, "lengths_Å": {"Si72–F101": 2.02, "F103–H102": 1.19, "O94–H104": 1.16, "F101–H102": 1.1, "F103–H104": 1.19, "Si72–O94": 1.69}, "angles_deg": {"H102–F101–Si72": 112, "O94–Si72–F101": 81, "F101–H102–F103": 158, "H104–F103–H102": 82, "F103–H104–O94": 164, "Si72–O94–H104": 118}, "imaginary_wavenumber_per_cm": 603, "stiff_vibrations_per_cm": [1446, 1807, 1981, 3257], "bonded_neighbours_Å": {"Si72": "F100 1.60, F101 2.02, O60 1.63, O70 1.65, O94 1.69", "O94": "H95 0.99, H104 1.16, Si72 1.69", "F101": "H102 1.10, Si72 2.02", "H102": "F101 1.10, F103 1.19", "F103": "H104 1.19, H102 1.19", "H104": "O94 1.16, F103 1.19"}, "bader_charges_e": {"Si72": 3.37, "O94": -1.43, "F101": -0.8, "H102": 0.73, "F103": -0.74, "H104": 0.69}, "gap_eV": {"r²SCAN+rVV10": 6.42, "HSE06-D3(BJ)": 7.54}, "dipole_e_Å": -0.44}, {"state": "intermediate 1", "is": "a minimum", "energy_eV": -1.11, "lengths_Å": {"Si72–F101": 1.64, "F103–H102": 0.93, "O94–H104": 0.97, "F101–H102": 2.02, "F103–H104": 1.79, "Si72–O94": 1.95}}, {"state": "intermediate 2", "is": "a minimum", "energy_eV": -1.31, "lengths_Å": {"Si72–F101": 1.61, "F103–H102": 0.95, "O94–H104": 0.97, "F101–H102": 4.41, "F103–H104": 1.97, "Si72–O94": 2.02}, "stiff_vibrations_per_cm": [1684, 3489, 3528, 3710], "bonded_neighbours_Å": {"Si72": "F101 1.61, F100 1.63, O60 1.63, O70 1.64, O94 2.02", "O94": "H104 0.97, H95 0.98, Si72 2.02", "F101": "Si72 1.61", "H102": "F103 0.95", "F103": "H102 0.95", "H104": "O94 0.97"}, "bader_charges_e": {"Si72": 3.38, "O94": -1.28, "F101": -0.86, "H102": 0.74, "F103": -0.78, "H104": 0.65}, "gap_eV": {"r²SCAN+rVV10": 6.3, "HSE06-D3(BJ)": 7.42}, "dipole_e_Å": -0.44}, {"state": "saddle 2", "is": "a saddle", "energy_eV": -0.97, "lengths_Å": {"Si72–F101": 1.59, "F103–H102": 0.94, "O94–H104": 0.96, "F101–H102": 3.01, "F103–H104": 2.09, "Si72–O94": 2.33}, "angles_deg": {"H102–F101–Si72": 84, "O94–Si72–F101": 73, "F101–H102–F103": 86, "H104–F103–H102": 74, "F103–H104–O94": 125, "Si72–O94–H104": 112}, "imaginary_wavenumber_per_cm": 114, "stiff_vibrations_per_cm": [1670, 3537, 3776, 3812], "bonded_neighbours_Å": {"Si72": "F101 1.59, F100 1.61, O70 1.61, O60 1.61", "O94": "H104 0.96, H95 0.98", "F101": "Si72 1.59", "H102": "F103 0.94", "F103": "H102 0.94", "H104": "O94 0.96"}, "bader_charges_e": {"Si72": 3.38, "O94": -1.24, "F101": -0.86, "H102": 0.73, "F103": -0.75, "H104": 0.61}, "gap_eV": {"r²SCAN+rVV10": 6.37, "HSE06-D3(BJ)": 7.49}, "dipole_e_Å": -0.45}, {"state": "the path's end", "is": "a minimum", "energy_eV": -1.33, "lengths_Å": {"Si72–F101": 1.58, "F103–H102": 0.96, "O94–H104": 0.96, "F101–H102": 2.9, "F103–H104": 3.03, "Si72–O94": 2.93}, "stiff_vibrations_per_cm": [1649, 3210, 3387, 3850], "bonded_neighbours_Å": {"Si72": "F100 1.58, F101 1.58, O60 1.59, O70 1.61", "O94": "H104 0.96, H95 0.98", "F101": "Si72 1.58", "H102": "F103 0.96", "F103": "H102 0.96", "H104": "O94 0.96"}, "bader_charges_e": {"Si72": 3.38, "O94": -1.21, "F101": -0.86, "H102": 0.73, "F103": -0.79, "H104": 0.59}, "gap_eV": {"r²SCAN+rVV10": 6.42, "HSE06-D3(BJ)": 7.54}, "dipole_e_Å": -0.2}, {"state": "the surface after the step", "is": "a minimum", "lengths_Å": {"Si72–F101": 1.58}, "bonded_neighbours_Å": {"Si72": "F100 1.58, F101 1.58, O60 1.59, O70 1.61", "F101": "Si72 1.58"}, "bader_charges_e": {"Si72": 3.38, "F101": -0.86}, "gap_eV": {"r²SCAN+rVV10": 6.33, "HSE06-D3(BJ)": 7.43}, "band_edges_from_the_vacuum_eV": {"r²SCAN+rVV10": {"highest_filled": -8.09, "lowest_empty": -1.76}, "HSE06-D3(BJ)": {"highest_filled": -9.01, "lowest_empty": -1.59}}, "dipole_e_Å": -0.38}, {"state": "the first leaving gas", "is": "a molecule of HF", "lengths_Å": {"F103–H102": 0.92}, "stiff_vibrations_per_cm": [4092], "bonded_neighbours_Å": {"H102": "F103 0.92", "F103": "H102 0.92"}, "bader_charges_e": {"H102": 0.72, "F103": -0.72}, "homo_lumo_gap_eV": {"r²SCAN+rVV10": 9.74, "HSE06-D3(BJ)": 10.74}}, {"state": "the second leaving gas", "is": "a molecule of H₂O", "lengths_Å": {"O94–H104": 0.96}, "stiff_vibrations_per_cm": [1641, 3810, 3912], "bonded_neighbours_Å": {"O94": "H104 0.96, H95 0.96", "H104": "O94 0.96"}, "bader_charges_e": {"O94": -1.14, "H104": 0.57}, "homo_lumo_gap_eV": {"r²SCAN+rVV10": 7.22, "HSE06-D3(BJ)": 7.97}}]}, "structures": {"about": "Positions in Å of the reacting groups and the atoms that hold them, with the vacuum along +z. The minima and saddles are r²SCAN+rVV10's. The slab is periodic in its plane, so two bonded atoms may be printed a cell apart.", "the path's start": "O60 7.95 6.09 13.18; O70 9.74 7.12 14.85; Si72 8.24 6.54 14.70; O94 7.17 7.63 15.27; H95 7.22 8.60 15.08; F100 8.06 5.29 15.62; F101 5.22 4.36 16.04; H102 5.04 5.24 15.72; F103 4.87 6.72 15.21; H104 5.74 7.15 15.26", "saddle 1": "O60 7.96 6.05 13.14; O70 9.58 7.16 14.75; Si72 8.09 6.43 14.72; O94 7.20 7.74 15.31; H95 7.45 8.69 15.14; F100 8.41 5.27 15.78; F101 6.29 5.53 14.89; H102 5.46 6.26 14.96; F103 4.92 7.31 15.12; H104 6.04 7.68 15.26", "saddle 2": "O60 7.94 5.98 13.11; O70 9.81 6.72 15.01; Si72 8.58 5.78 14.58; O94 7.47 7.72 15.23; H95 7.46 8.67 15.01; F100 9.32 4.36 14.44; F101 7.52 5.36 15.69; H102 5.59 6.94 13.99; F103 4.96 6.75 14.65; H104 6.62 7.53 15.64", "the path's end": "O60 7.97 5.96 13.06; O70 9.75 6.67 14.98; Si72 8.65 5.62 14.46; O94 7.04 7.88 15.38; H95 7.10 8.85 15.21; F100 9.39 4.23 14.36; F101 7.55 5.38 15.58; H102 5.59 7.43 15.00; F103 4.69 7.21 14.73; H104 7.21 7.77 16.32"}, "run_times": ["r²SCAN+rVV10 relaxation, with the learned potential PET-MAD choosing the steps, 17 runs (99 to 104 atoms): 34 to 410 s each on 16 vCPUs (AMD EPYC, AMD EPYC 9755, Intel Xeon).", "r²SCAN+rVV10 single point, with a search for lower electronic states, 23 runs (99 to 104 atoms): 43 to 139 s each on 16 vCPUs (AMD EPYC, AMD EPYC 9755, Intel Xeon, Intel Xeon 6975P-C).", "search for the step's paths with the learned potential PET-MAD and D3(BJ) (104 atoms): 5,736 s on 16 vCPUs (AMD EPYC).", "starts for a second search with the learned potential PET-MAD and D3(BJ) (104 atoms): 349 s on 8 vCPUs (Intel Xeon).", "searches for saddles and their ends with a learned potential, and not DFT (104 atoms): 29 s on one shared H100.", "single points on a second search's paths with the learned potential PET-MAD and D3(BJ) (104 atoms): 149 s on 4 vCPUs (Intel Xeon).", "r²SCAN+rVV10 relaxation of a molecule in the DFT code, with the learned potential PET-MAD choosing the steps, 3 runs (2 to 3 atoms): 11 to 28 s each on 8 vCPUs (AMD EPYC, Intel Xeon).", "r²SCAN+rVV10 single point of a molecule in the DFT code, with a search for lower electronic states, 3 runs (2 to 3 atoms): 17 to 39 s each on 8 vCPUs (AMD EPYC, AMD EPYC 9755).", "r²SCAN+rVV10 search for saddles and their ends in the DFT code, with the learned potential PET-MAD choosing the steps (104 atoms): 1,576 s on 16 vCPUs (AMD EPYC).", "search for the lowest product with the learned potential PET-MAD and D3(BJ), 2 runs (102 to 104 atoms): 583 to 643 s each on 16 vCPUs (AMD EPYC).", "first guesses at the step's saddles with the learned potential PET-MAD and D3(BJ) (102 atoms): 500 s on 16 vCPUs (AMD EPYC).", "relaxations with a learned potential, and not DFT (99 atoms): 49 s on one shared H100.", "checks of the proposed structures with the learned potential PET-MAD and D3(BJ) (102 atoms): 107 s on 8 vCPUs (AMD EPYC).", "rev-vdW-DF2 single point of a molecule in the DFT code, with a search for lower electronic states, 3 runs (2 to 3 atoms): 9 to 35 s each on 8 vCPUs (AMD EPYC, Intel Xeon).", "RPBE single point of a molecule in the DFT code, with a search for lower electronic states, 3 runs (2 to 3 atoms): 6 to 19 s each on 8 vCPUs (AMD EPYC, Intel Xeon).", "HSE06-D3(BJ) single point of a molecule in the DFT code, with a search for lower electronic states, 3 runs (2 to 3 atoms): 12 to 34 s each on 8 vCPUs (AMD EPYC, AMD EPYC 9755, Intel Xeon).", "ωB97M-V single point of a molecule in the DFT code, with a search for lower electronic states, 3 runs (2 to 3 atoms): 30 to 91 s each on 8 vCPUs (AMD EPYC, Intel Xeon).", "rev-vdW-DF2 single point, with a search for lower electronic states (100 atoms): 30 s on 16 vCPUs (AMD EPYC).", "RPBE single point, with a search for lower electronic states (100 atoms): 83 s on 16 vCPUs (Intel Xeon).", "HSE06-D3(BJ) single point, with a search for lower electronic states (100 atoms): 201 s on 16 vCPUs (Intel Xeon).", "ωB97M-V single point, with a search for lower electronic states (100 atoms): 369 s on 16 vCPUs (AMD EPYC).", "rev-vdW-DF2 single points on 6 structures in the DFT code, with a search for lower electronic states (104 atoms): 453 s on 16 vCPUs (AMD EPYC 9755).", "RPBE single points on 6 structures in the DFT code, with a search for lower electronic states (104 atoms): 195 s on 16 vCPUs (AMD EPYC 9755).", "HSE06-D3(BJ) single points on 6 structures in the DFT code, with a search for lower electronic states (104 atoms): 93 s on one H100.", "ωB97M-V single points on 6 structures in the DFT code, with a search for lower electronic states (104 atoms): 148 s on one H100.", "r²SCAN+rVV10 force constants by finite differences in the DFT code, 7 runs (99 to 104 atoms): 235 to 1,361 s each on 16 vCPUs (AMD EPYC, AMD EPYC 9755, Intel Xeon).", "r²SCAN+rVV10 force constants by finite differences in the DFT code, 3 runs (2 to 3 atoms): 25 to 80 s each on 8 vCPUs (AMD EPYC, AMD EPYC 9755).", "search for adsorbed complexes with the learned potential PET-MAD and D3(BJ), 2 runs (104 atoms): 1,031 to 1,210 s each on 16 vCPUs (AMD EPYC).", "single points of a molecule or a capped cluster in HSE06-D3(BJ), ωB97M-V, r²SCAN+rVV10, in a triple-zeta basis, in the DFT code, 10 runs (2 to 12 atoms): 3 to 12 s each on 8 vCPUs (AMD EPYC, AMD EPYC 9755, Intel Xeon).", "CCSD(T) of a molecule or a capped cluster in a triple-zeta basis, with MP2 in a quadruple-zeta one, in the DFT code, 5 runs (2 to 8 atoms): 4 to 32 s each on 8 vCPUs (AMD EPYC, Intel Xeon).", "CCSD(T) of a molecule or a capped cluster in a triple-zeta basis, with MP2 in a quadruple-zeta one, in the DFT code, 5 runs (12 atoms): 21 to 39 s each on 16 vCPUs (AMD EPYC, AMD EPYC 9755, Intel Xeon)."]}